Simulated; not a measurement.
{"formula": "AgSc(SeO4)2", "space_group": "C2/m", "property": "effective masses", "method": {"name": "r²SCAN without spin–orbit coupling or phonons, as the bare bands' conductivity masses, averaged over each edge's carriers at 300 K", "program": "The DFT code and BoltzTraP2 26.3.1", "known_error": "We have no test on bands as narrow as its holes', whose masses depend strongly on the functional, and whose real carriers often hop as small polarons, while in our tests the electrons' masses of 12 semiconductors were 8% off HSE06's."}, "notes": ["A carrier's mass is the harmonic mean over directions.", "The distance to the next band is the least at one k-point, among the states within 0.1 eV of the edge.", "Coordinates of k are in the reciprocal axes of the conventional cell.", "The remaining notes are on the crystal's structure and ground state.", "r²SCAN puts Cu's and Ag's filled d levels too high, so such a compound's gap is typically 0.8 to 1.5 eV too narrow, and can close."], "values": {"electron_mass_mₑ": 0.59, "electron_masses_by_direction_mₑ": {"along b": 0.46, "at 11° from [101]": 0.61, "at 21° from [10−1]": 0.77}, "electron_density_of_states_mass_mₑ": 0.59, "effective_density_of_conduction_states_at_300_K_per_cm3": 1.1e+19, "conduction_bottom_at": "Γ", "distance_to_the_next_conduction_band_eV": 1.06, "hole_mass_mₑ": 5.7, "hole_masses_by_direction_mₑ": {"at 23° from [101]": 3.7, "along b": 6.9, "at 14° from [10−1]": 8.8}, "hole_density_of_states_mass_mₑ": 7.1, "effective_density_of_valence_states_at_300_K_per_cm3": 4.8e+20, "valence_top_at": "zone-boundary point k = (0.5, 0.5, −0.5)", "distance_to_the_next_valence_band_eV": 0.41}, "structure": {"cell": {"a": 8.59, "b": 5.611, "c": 7.308, "beta": 91.4}, "sites": [["Ag", "2a", 0, 0, 0], ["Sc", "2c", 0, 0, 0.5], ["Se", "4i", 0.3531, 0, 0.2694], ["O", "4i", 0.233, 0, 0.4414], ["O", "4i", 0.2693, 0, 0.0695], ["O", "8j", 0.0337, 0.2614, 0.7061]], "relaxed_in": "r²SCAN", "starting_structure": "a calculated one, made by putting other elements into a structure from the Materials Project or the Crystallography Open Database and relaxing it with the learned potential PET-OMat"}, "ground_state": {"method": "r²SCAN", "program": "dft", "energy_above_hull_meV_per_atom": 12, "magnetic_order": "none"}, "run_times": {"this_property": ["r²SCAN single point with band energies (12 atoms, 48 k-points, bands at 82 k-points): 15 s on 4 vCPUs (AMD EPYC).", "r²SCAN single point with band energies, 4 runs (12 atoms, 48 k-points): from 8 s to 13 s (both of those: bands at 320 k-points) on 16 vCPUs (AMD EPYC), summing to 41 s.", "BoltzTraP2, band interpolation and Boltzmann transport (12 atoms, 3 bands, 599 irreducible k-points): 7 s on 4 vCPUs (Intel Xeon).", "Together these used 12 vCPU-minutes."]}}